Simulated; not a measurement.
{"series": "on β-Si₃N₄(0001) with 6.0 NH₂ and 6.0 NH per nm²: SiH₂I₂ loses one I after another, the first as it arrives from the gas", "what_changes": "the number of ligands already lost", "about": "These values are gathered from the members' own records, and the series may have further members that aren't given here. A pair of members is compared in the methods that have both. The methods disagree on it if two put it in opposite orders, each by more than any stated margin, and it's otherwise too close to tell if one is within that margin. Signs are counted likewise. A percentage is null where the mean size is within the margin. Agreement between methods doesn't show that they're right.", "quantities": [{"quantity": "the barrier from the lowest earlier minimum on the surface to the saddle, in eV", "methods_and_checks": ["Plane-wave PAW DFT on slabs in the DFT code, with no zero-point terms. A learned potential proposed the structures, r²SCAN+rVV10 converged them, and any other method is a single point on those. This sort of step missed our check against measurements. Against 4 measured apparent activation energies, of silanes with silica's OH and of water with Al–CH₃, with zero-point terms added, r²SCAN+rVV10 was off by 0.27 eV on average (31% of their mean size), and too low in 2. On the same structures the error was 0.26 eV (30%) in HSE06-D3(BJ), 0.28 eV (33%) in rev-vdW-DF2, 0.48 eV (56%) in RPBE. Of 5 differences over 0.3 eV between those cases, r²SCAN+rVV10 had the right sign in 3, and was off by 0.45 eV (55%) on average. One reference was measured in supercritical CO₂, and one is our slope through two measured rates. No barrier of a metal precursor, or on a nitride, was checked. As a rough test of energies, one molecule's ligand exchanges in r²SCAN+rVV10 released this share of a whole cycle's measured heat, which includes the film's condensation: 72% for Al₂O₃. RPBE has no dispersion term, so can put a state that dispersion binds, as it does a large adsorbed molecule, far too high. The methods' agreement is therefore also counted without it. A value “on a cluster” is a hybrid's on the slab, corrected to the named method on a cluster that is cut from it, and so isn't independent of that hybrid's."], "members": [{"member": "0", "r²SCAN+rVV10": 0.19, "CCSD(T) on a cluster": 0.23, "HSE06-D3(BJ)": 0.23, "rev-vdW-DF2": 0.18, "RPBE": 0.1, "ωB97M-V": 0.24}, {"member": "1", "r²SCAN+rVV10": 0.74, "CCSD(T) on a cluster": 0.75, "HSE06-D3(BJ)": 0.66, "rev-vdW-DF2": 0.8, "RPBE": 1.16, "ωB97M-V": 0.66}], "agreement": {"margin": 0.03, "all methods but CCSD(T) on a cluster and RPBE": {"on_each_member's_sign": {"agree": 2, "disagree": 0}, "on_each_pair's_order": {"agree": 1, "disagree": 0}}, "all methods": {"on_each_member's_sign": {"agree": 2, "disagree": 0}, "on_each_pair's_order": {"agree": 1, "disagree": 0}}, "HSE06-D3(BJ) against r²SCAN+rVV10": {"on_each_member's_sign": {"agree": 2, "disagree": 0}, "on_each_pair's_order": {"agree": 1, "disagree": 0}, "mean_difference": -0.02, "mean_absolute_difference_as_percent_of_the_mean_size": 12.9, "mean_absolute_difference_in_changes_between_members_as_percent_of_their_mean_size": 21.8}, "rev-vdW-DF2 against r²SCAN+rVV10": {"on_each_member's_sign": {"agree": 2, "disagree": 0}, "on_each_pair's_order": {"agree": 1, "disagree": 0}, "mean_difference": 0.025, "mean_absolute_difference_as_percent_of_the_mean_size": 7.5, "mean_absolute_difference_in_changes_between_members_as_percent_of_their_mean_size": 12.7}, "ωB97M-V against r²SCAN+rVV10": {"on_each_member's_sign": {"agree": 2, "disagree": 0}, "on_each_pair's_order": {"agree": 1, "disagree": 0}, "mean_difference": -0.015, "mean_absolute_difference_as_percent_of_the_mean_size": 14.0, "mean_absolute_difference_in_changes_between_members_as_percent_of_their_mean_size": 23.6}, "CCSD(T) on a cluster against r²SCAN+rVV10": {"on_each_member's_sign": {"agree": 2, "disagree": 0}, "on_each_pair's_order": {"agree": 1, "disagree": 0}, "mean_difference": 0.025, "mean_absolute_difference_as_percent_of_the_mean_size": 5.4, "mean_absolute_difference_in_changes_between_members_as_percent_of_their_mean_size": 5.5}, "RPBE against r²SCAN+rVV10": {"on_each_member's_sign": {"agree": 2, "disagree": 0}, "on_each_pair's_order": {"agree": 1, "disagree": 0}, "mean_difference": 0.165, "mean_absolute_difference_as_percent_of_the_mean_size": 54.8, "mean_absolute_difference_in_changes_between_members_as_percent_of_their_mean_size": 92.7}}}, {"quantity": "the largest rise on the whole way from the reactants to the products, any desorption included, in eV", "methods_and_checks": ["Plane-wave PAW DFT on slabs in the DFT code, with no zero-point terms. A learned potential proposed the structures, r²SCAN+rVV10 converged them, and any other method is a single point on those. This sort of step missed our check against measurements. Against 4 measured apparent activation energies, of silanes with silica's OH and of water with Al–CH₃, with zero-point terms added, r²SCAN+rVV10 was off by 0.27 eV on average (31% of their mean size), and too low in 2. On the same structures the error was 0.26 eV (30%) in HSE06-D3(BJ), 0.28 eV (33%) in rev-vdW-DF2, 0.48 eV (56%) in RPBE. Of 5 differences over 0.3 eV between those cases, r²SCAN+rVV10 had the right sign in 3, and was off by 0.45 eV (55%) on average. One reference was measured in supercritical CO₂, and one is our slope through two measured rates. No barrier of a metal precursor, or on a nitride, was checked. As a rough test of energies, one molecule's ligand exchanges in r²SCAN+rVV10 released this share of a whole cycle's measured heat, which includes the film's condensation: 72% for Al₂O₃. RPBE has no dispersion term, so can put a state that dispersion binds, as it does a large adsorbed molecule, far too high. The methods' agreement is therefore also counted without it. A value “on a cluster” is a hybrid's on the slab, corrected to the named method on a cluster that is cut from it, and so isn't independent of that hybrid's."], "members": [{"member": "0", "r²SCAN+rVV10": 0.86, "CCSD(T) on a cluster": 0.74, "HSE06-D3(BJ)": 1.01, "rev-vdW-DF2": 0.69, "RPBE": 0.59, "ωB97M-V": 0.84}, {"member": "1", "r²SCAN+rVV10": 1.08, "CCSD(T) on a cluster": 0.93, "HSE06-D3(BJ)": 1.19, "rev-vdW-DF2": 1.03, "RPBE": 1.16, "ωB97M-V": 0.97}], "agreement": {"margin": 0.03, "all methods but CCSD(T) on a cluster and RPBE": {"on_each_member's_sign": {"agree": 2, "disagree": 0}, "on_each_pair's_order": {"agree": 1, "disagree": 0}}, "all methods": {"on_each_member's_sign": {"agree": 2, "disagree": 0}, "on_each_pair's_order": {"agree": 1, "disagree": 0}}, "HSE06-D3(BJ) against r²SCAN+rVV10": {"on_each_member's_sign": {"agree": 2, "disagree": 0}, "on_each_pair's_order": {"agree": 1, "disagree": 0}, "mean_difference": 0.13, "mean_absolute_difference_as_percent_of_the_mean_size": 13.4, "mean_absolute_difference_in_changes_between_members_as_percent_of_their_mean_size": 18.2}, "rev-vdW-DF2 against r²SCAN+rVV10": {"on_each_member's_sign": {"agree": 2, "disagree": 0}, "on_each_pair's_order": {"agree": 1, "disagree": 0}, "mean_difference": -0.11, "mean_absolute_difference_as_percent_of_the_mean_size": 11.3, "mean_absolute_difference_in_changes_between_members_as_percent_of_their_mean_size": 54.5}, "ωB97M-V against r²SCAN+rVV10": {"on_each_member's_sign": {"agree": 2, "disagree": 0}, "on_each_pair's_order": {"agree": 1, "disagree": 0}, "mean_difference": -0.065, "mean_absolute_difference_as_percent_of_the_mean_size": 6.7, "mean_absolute_difference_in_changes_between_members_as_percent_of_their_mean_size": 40.9}, "CCSD(T) on a cluster against r²SCAN+rVV10": {"on_each_member's_sign": {"agree": 2, "disagree": 0}, "on_each_pair's_order": {"agree": 1, "disagree": 0}, "mean_difference": -0.135, "mean_absolute_difference_as_percent_of_the_mean_size": 13.9, "mean_absolute_difference_in_changes_between_members_as_percent_of_their_mean_size": 13.6}, "RPBE against r²SCAN+rVV10": {"on_each_member's_sign": {"agree": 2, "disagree": 0}, "on_each_pair's_order": {"agree": 1, "disagree": 0}, "mean_difference": -0.095, "mean_absolute_difference_as_percent_of_the_mean_size": 18.0, "mean_absolute_difference_in_changes_between_members_as_percent_of_their_mean_size": 159.1}}}, {"quantity": "the reaction energy, in eV", "methods_and_checks": ["Plane-wave PAW DFT on slabs in the DFT code, with no zero-point terms. A learned potential proposed the structures, r²SCAN+rVV10 converged them, and any other method is a single point on those. This sort of step missed our check against measurements. Against 4 measured apparent activation energies, of silanes with silica's OH and of water with Al–CH₃, with zero-point terms added, r²SCAN+rVV10 was off by 0.27 eV on average (31% of their mean size), and too low in 2. On the same structures the error was 0.26 eV (30%) in HSE06-D3(BJ), 0.28 eV (33%) in rev-vdW-DF2, 0.48 eV (56%) in RPBE. Of 5 differences over 0.3 eV between those cases, r²SCAN+rVV10 had the right sign in 3, and was off by 0.45 eV (55%) on average. One reference was measured in supercritical CO₂, and one is our slope through two measured rates. No barrier of a metal precursor, or on a nitride, was checked. As a rough test of energies, one molecule's ligand exchanges in r²SCAN+rVV10 released this share of a whole cycle's measured heat, which includes the film's condensation: 72% for Al₂O₃. RPBE has no dispersion term, so can put a state that dispersion binds, as it does a large adsorbed molecule, far too high. The methods' agreement is therefore also counted without it. A value “on a cluster” is a hybrid's on the slab, corrected to the named method on a cluster that is cut from it, and so isn't independent of that hybrid's."], "members": [{"member": "0", "r²SCAN+rVV10": -0.16, "CCSD(T) on a cluster": -0.26, "HSE06-D3(BJ)": -0.28, "rev-vdW-DF2": -0.15, "RPBE": 0.34, "ωB97M-V": -0.23}, {"member": "1", "r²SCAN+rVV10": 1.08, "CCSD(T) on a cluster": 0.93, "HSE06-D3(BJ)": 1.12, "rev-vdW-DF2": 1.03, "RPBE": 0.99, "ωB97M-V": 0.95}], "agreement": {"margin": 0.03, "all methods but CCSD(T) on a cluster and RPBE": {"on_each_member's_sign": {"agree": 2, "disagree": 0}, "on_each_pair's_order": {"agree": 1, "disagree": 0}}, "all methods": {"on_each_member's_sign": {"agree": 1, "disagree": 1}, "on_each_pair's_order": {"agree": 1, "disagree": 0}}, "HSE06-D3(BJ) against r²SCAN+rVV10": {"on_each_member's_sign": {"agree": 2, "disagree": 0}, "on_each_pair's_order": {"agree": 1, "disagree": 0}, "mean_difference": -0.04, "mean_absolute_difference_as_percent_of_the_mean_size": 12.9, "mean_absolute_difference_in_changes_between_members_as_percent_of_their_mean_size": 12.9}, "rev-vdW-DF2 against r²SCAN+rVV10": {"on_each_member's_sign": {"agree": 2, "disagree": 0}, "on_each_pair's_order": {"agree": 1, "disagree": 0}, "mean_difference": -0.02, "mean_absolute_difference_as_percent_of_the_mean_size": 4.8, "mean_absolute_difference_in_changes_between_members_as_percent_of_their_mean_size": 4.8}, "ωB97M-V against r²SCAN+rVV10": {"on_each_member's_sign": {"agree": 2, "disagree": 0}, "on_each_pair's_order": {"agree": 1, "disagree": 0}, "mean_difference": -0.1, "mean_absolute_difference_as_percent_of_the_mean_size": 16.1, "mean_absolute_difference_in_changes_between_members_as_percent_of_their_mean_size": 4.8}, "CCSD(T) on a cluster against r²SCAN+rVV10": {"on_each_member's_sign": {"agree": 2, "disagree": 0}, "on_each_pair's_order": {"agree": 1, "disagree": 0}, "mean_difference": -0.125, "mean_absolute_difference_as_percent_of_the_mean_size": 20.2, "mean_absolute_difference_in_changes_between_members_as_percent_of_their_mean_size": 4.0}, "RPBE against r²SCAN+rVV10": {"on_each_member's_sign": {"agree": 1, "disagree": 1}, "on_each_pair's_order": {"agree": 1, "disagree": 0}, "mean_difference": 0.205, "mean_absolute_difference_as_percent_of_the_mean_size": 47.6, "mean_absolute_difference_in_changes_between_members_as_percent_of_their_mean_size": 47.6}}}]}